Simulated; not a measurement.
{"material": "amorphous Sc₀.₆Al₀.₄O₁.₅ on 4H-SiC", "family": "amorphous insulators on GaN and silicon carbide", "design": {"channel": "4H-SiC", "host": "Sc", "guest": "Al", "share": 0.4, "nitrogen": 0}, "what": "one periodic stack of amorphous Sc₀.₆Al₀.₄O₁.₅ and 4H-SiC(0001), with two interfaces", "formula": "Al17Sc25C120H24O75Si120", "method": "Quenched from the melt with the learned potential PET-MAD, and partly relaxed in r²SCAN with the channel's inner planes held. The barriers use this stack's line-up, HSE06 edges for the channel, and dielectric-dependent PBE0 edges for the vibrating glass. The channel is two mirrored halves, whose backs are capped with hydrogen and face each other across a gap.", "check_against_measurements": {"summary": "Barriers for holes were compared with 18 photoemission values from three groups, mostly of simple oxides on GaN. A change of insulator within one group's values was 0.63 eV off, against 1.03 eV for predicting no change, but among the metal oxides alone it was hardly better than predicting no change. Barriers for electrons failed the same check (1.6 eV off, no better than no change), and oxynitrides, the interface's own dipole and the other properties are unchecked.", "properties": {"barrier for holes": {"bar": "missed, with an error in a change of 0.63 eV, where 0.5 was allowed and predicting no change gives 1.03", "least_change_taken_as_resolved": "0.65 eV"}}, "failed": {"barrier for electrons": "an error in a change of 1.63 eV, against a bar of 0.50 and 1.60 for predicting no change"}}, "known_limit": "Against 12 measured cases on GaN and SiC, ten of this method's conduction edges were within about 0.8 eV, as often high as low. MgO's was about 3 eV too low, and that of an oxide of Al and Ti 1.5 eV too high. So a change in the barrier for electrons between insulators was no better than predicting none.", "caveats": ["By our own rule, a cell is partly crystallised if its cations' strongest Bragg peak is over half a perfect crystal's. Glassy ones have 0.15 to 0.4 of it, and some lie between.", "The hybrid's gaps of these glasses can miss those of real films by about 2 eV either way. Silica's is 9.9 eV against a measured 8.9 (Afanas'ev and Stesmans, 2000), and MgO's barriers on GaN are 2.3 eV for holes and 0.1 for electrons, against a measured 1.2 and 2.8 (Supardan and colleagues, 2019)."], "quench_ps": 13.8, "partly_crystallised": false, "strongest_bragg_peak_of_the_cations": 0.221, "barriers_ev": {"electrons": 0.829, "holes": 2.486}, "r2scan_gap_at_one_k_point_ev": 1.673, "largest_force_left_ev_angstrom": 0.051, "structure_from_learned_potential": {"lattice_angstrom": [[9.228, 5.328, 0.0], [-9.228, 5.328, 0.0], [0.0, 0.0, 45.383]], "sites_fractional": [["Si", 0.004, 0.5064, 0.6046], ["Si", 0.17, 0.8398, 0.6011], ["Si", 0.0021, 0.0071, 0.6031], ["Si", 0.1707, 0.3355, 0.6049], ["Si", 0.3354, 0.6724, 0.6033], ["Si", 0.3336, 0.1682, 0.6032], ["Si", 0.502, 0.5071, 0.6048], ["Si", 0.6708, 0.8424, 0.6035], ["Si", 0.508, 0.006, 0.6025], ["Si", 0.6702, 0.3426, 0.6053], ["Si", 0.84, 0.6799, 0.6047], ["Si", 0.835, 0.1741, 0.6047], ["C", 0.168, 0.6706, 0.5897], ["C", 0.3395, 0.0047, 0.5894], ["C", 0.1689, 0.1699, 0.5893], ["C", 0.3354, 0.5041, 0.5905], ["C", 0.5038, 0.838, 0.5894], ["C", 0.5019, 0.3389, 0.5914], ["C", 0.6703, 0.6734, 0.591], ["C", 0.8356, 0.0077, 0.59], ["C", 0.6707, 0.176, 0.5901], ["C", 0.837, 0.5088, 0.5913], ["C", 0.0028, 0.8405, 0.5893], ["C", 0.0033, 0.3387, 0.5914], ["Si", 0.1665, 0.6666, 0.5481], ["Si", 0.3346, 0.0009, 0.5479], ["Si", 0.1669, 0.1672, 0.5482], ["Si", 0.3336, 0.5003, 0.5487], ["Si", 0.5008, 0.8339, 0.548], ["Si", 0.5004, 0.3344, 0.5489], ["Si", 0.6672, 0.6677, 0.5487], ["Si", 0.8336, 0.0016, 0.5483], ["Si", 0.6675, 0.1687, 0.5484], ["Si", 0.8339, 0.5016, 0.5489], ["Si", 0.9998, 0.8342, 0.5479], ["Si", 0.0005, 0.3341, 0.549], ["C", 0.1667, 0.5, 0.5346], ["C", 0.3333, 0.8333, 0.5346], ["C", 0.1667, 1.0, 0.5346], ["C", 0.3333, 0.3333, 0.5346], ["C", 0.5, 0.6667, 0.5346], ["C", 0.5, 0.1667, 0.5346], ["C", 0.6667, 0.5, 0.5346], ["C", 0.8333, 0.8333, 0.5346], ["C", 0.6667, 1.0, 0.5346], ["C", 0.8333, 0.3333, 0.5346], ["C", 0.0, 0.6667, 0.5346], ["C", 0.0, 0.1667, 0.5346], ["Si", 0.1667, 0.5, 0.4929], ["Si", 0.3333, 0.8333, 0.4929], ["Si", 0.1667, 1.0, 0.4929], ["Si", 0.3333, 0.3333, 0.4929], ["Si", 0.5, 0.6667, 0.4929], ["Si", 0.5, 0.1667, 0.4929], ["Si", 0.6667, 0.5, 0.4929], ["Si", 0.8333, 0.8333, 0.4929], ["Si", 0.6667, 1.0, 0.4929], ["Si", 0.8333, 0.3333, 0.4929], ["Si", 0.0, 0.6667, 0.4929], ["Si", 0.0, 0.1667, 0.4929], ["C", 0.1667, 0.6667, 0.479], ["C", 0.3333, 0.0, 0.479], ["C", 0.1667, 0.1667, 0.479], ["C", 0.3333, 0.5, 0.479], ["C", 0.5, 0.8333, 0.479], ["C", 0.5, 0.3333, 0.479], ["C", 0.6667, 0.6667, 0.479], ["C", 0.8333, 0.0, 0.479], ["C", 0.6667, 0.1667, 0.479], ["C", 0.8333, 0.5, 0.479], ["C", 0.0, 0.8333, 0.479], ["C", 0.0, 0.3333, 0.479], ["Si", 0.1667, 0.6667, 0.4374], ["Si", 0.3333, 0.0, 0.4374], ["Si", 0.1667, 0.1667, 0.4374], ["Si", 0.3333, 0.5, 0.4374], ["Si", 0.5, 0.8333, 0.4374], ["Si", 0.5, 0.3333, 0.4374], ["Si", 0.6667, 0.6667, 0.4374], ["Si", 0.8333, 0.0, 0.4374], ["Si", 0.6667, 0.1667, 0.4374], ["Si", 0.8333, 0.5, 0.4374], ["Si", 0.0, 0.8333, 0.4374], ["Si", 0.0, 0.3333, 0.4374], ["C", 1.0, 0.5, 0.4236], ["C", 0.1667, 0.8333, 0.4236], ["C", 0.0, 0.0, 0.4236], ["C", 0.1667, 0.3333, 0.4236], ["C", 0.3333, 0.6667, 0.4236], ["C", 0.3333, 0.1667, 0.4236], ["C", 0.5, 0.5, 0.4236], ["C", 0.6667, 0.8333, 0.4236], ["C", 0.5, 1.0, 0.4236], ["C", 0.6667, 0.3333, 0.4236], ["C", 0.8333, 0.6667, 0.4236], ["C", 0.8333, 0.1667, 0.4236], ["Si", 1.0, 0.5, 0.3819], ["Si", 0.1667, 0.8333, 0.3819], ["Si", 0.0, 0.0, 0.3819], ["Si", 0.1667, 0.3333, 0.3819], ["Si", 0.3333, 0.6667, 0.3819], ["Si", 0.3333, 0.1667, 0.3819], ["Si", 0.5, 0.5, 0.3819], ["Si", 0.6667, 0.8333, 0.3819], ["Si", 0.5, 1.0, 0.3819], ["Si", 0.6667, 0.3333, 0.3819], ["Si", 0.8333, 0.6667, 0.3819], ["Si", 0.8333, 0.1667, 0.3819], ["C", 0.1667, 0.6667, 0.368], ["C", 0.3333, 0.0, 0.368], ["C", 0.1667, 0.1667, 0.368], ["C", 0.3333, 0.5, 0.368], ["C", 0.5, 0.8333, 0.368], ["C", 0.5, 0.3333, 0.368], ["C", 0.6667, 0.6667, 0.368], ["C", 0.8333, 0.0, 0.368], ["C", 0.6667, 0.1667, 0.368], ["C", 0.8333, 0.5, 0.368], ["C", 0.0, 0.8333, 0.368], ["C", 0.0, 0.3333, 0.368], ["H", 0.1667, 0.6667, 0.3444], ["H", 0.3333, 0.0, 0.3444], ["H", 0.1667, 0.1667, 0.3444], ["H", 0.3333, 0.5, 0.3444], ["H", 0.5, 0.8333, 0.3444], ["H", 0.5, 0.3333, 0.3444], ["H", 0.6667, 0.6667, 0.3444], ["H", 0.8333, 0.0, 0.3444], ["H", 0.6667, 0.1667, 0.3444], ["H", 0.8333, 0.5, 0.3444], ["H", 0.0, 0.8333, 0.3444], ["H", 0.0, 0.3333, 0.3444], ["Si", 0.9982, 0.4979, 0.9991], ["Si", 0.1672, 0.8301, 0.9992], ["Si", 0.0006, 0.9993, 0.0002], ["Si", 0.1628, 0.3303, 0.0011], ["Si", 0.3327, 0.6609, 0.0018], ["Si", 0.3341, 0.1661, 0.9984], ["Si", 0.4967, 0.498, 0.9999], ["Si", 0.6689, 0.8369, 0.9988], ["Si", 0.5, 0.9998, 0.998], ["Si", 0.6655, 0.3341, 0.9977], ["Si", 0.8301, 0.6638, 0.9979], ["Si", 0.834, 0.164, 0.9987], ["C", 0.1661, 0.6639, 0.014], ["C", 0.3338, 0.9999, 0.0129], ["C", 0.1675, 0.1654, 0.0135], ["C", 0.3309, 0.4957, 0.0148], ["C", 0.4995, 0.833, 0.0133], ["C", 0.4992, 0.3325, 0.0133], ["C", 0.6644, 0.6662, 0.0127], ["C", 0.8349, 0.0002, 0.0142], ["C", 0.6668, 0.166, 0.0117], ["C", 0.8319, 0.4991, 0.0129], ["C", 0.9995, 0.8309, 0.0125], ["C", 0.9972, 0.3308, 0.0139], ["Si", 0.1662, 0.6662, 0.0554], ["Si", 0.3337, 0.0002, 0.0548], ["Si", 0.167, 0.1663, 0.0553], ["Si", 0.333, 0.4993, 0.056], ["Si", 0.5002, 0.8338, 0.0551], ["Si", 0.5, 0.3331, 0.0549], ["Si", 0.6664, 0.6666, 0.0547], ["Si", 0.8336, 0.0002, 0.0554], ["Si", 0.6666, 0.1666, 0.0544], ["Si", 0.8328, 0.4998, 0.0547], ["Si", 0.9997, 0.8325, 0.0548], ["Si", 0.999, 0.3327, 0.0554], ["C", 0.1667, 0.5, 0.0692], ["C", 0.3333, 0.8333, 0.0692], ["C", 0.1667, 1.0, 0.0692], ["C", 0.3333, 0.3333, 0.0692], ["C", 0.5, 0.6667, 0.0692], ["C", 0.5, 0.1667, 0.0692], ["C", 0.6667, 0.5, 0.0692], ["C", 0.8333, 0.8333, 0.0692], ["C", 0.6667, 1.0, 0.0692], ["C", 0.8333, 0.3333, 0.0692], ["C", 0.0, 0.6667, 0.0692], ["C", 0.0, 0.1667, 0.0692], ["Si", 0.1667, 0.5, 0.111], ["Si", 0.3333, 0.8333, 0.111], ["Si", 0.1667, 1.0, 0.111], ["Si", 0.3333, 0.3333, 0.111], ["Si", 0.5, 0.6667, 0.111], ["Si", 0.5, 0.1667, 0.111], ["Si", 0.6667, 0.5, 0.111], ["Si", 0.8333, 0.8333, 0.111], ["Si", 0.6667, 1.0, 0.111], ["Si", 0.8333, 0.3333, 0.111], ["Si", 0.0, 0.6667, 0.111], ["Si", 0.0, 0.1667, 0.111], ["C", 0.1667, 0.6667, 0.1249], ["C", 0.3333, 0.0, 0.1249], ["C", 0.1667, 0.1667, 0.1249], ["C", 0.3333, 0.5, 0.1249], ["C", 0.5, 0.8333, 0.1249], ["C", 0.5, 0.3333, 0.1249], ["C", 0.6667, 0.6667, 0.1249], ["C", 0.8333, 0.0, 0.1249], ["C", 0.6667, 0.1667, 0.1249], ["C", 0.8333, 0.5, 0.1249], ["C", 0.0, 0.8333, 0.1249], ["C", 0.0, 0.3333, 0.1249], ["Si", 0.1667, 0.6667, 0.1665], ["Si", 0.3333, 0.0, 0.1665], ["Si", 0.1667, 0.1667, 0.1665], ["Si", 0.3333, 0.5, 0.1665], ["Si", 0.5, 0.8333, 0.1665], ["Si", 0.5, 0.3333, 0.1665], ["Si", 0.6667, 0.6667, 0.1665], ["Si", 0.8333, 0.0, 0.1665], ["Si", 0.6667, 0.1667, 0.1665], ["Si", 0.8333, 0.5, 0.1665], ["Si", 0.0, 0.8333, 0.1665], ["Si", 0.0, 0.3333, 0.1665], ["C", 1.0, 0.5, 0.1802], ["C", 0.1667, 0.8333, 0.1802], ["C", 0.0, 0.0, 0.1802], ["C", 0.1667, 0.3333, 0.1802], ["C", 0.3333, 0.6667, 0.1802], ["C", 0.3333, 0.1667, 0.1802], ["C", 0.5, 0.5, 0.1802], ["C", 0.6667, 0.8333, 0.1802], ["C", 0.5, 1.0, 0.1802], ["C", 0.6667, 0.3333, 0.1802], ["C", 0.8333, 0.6667, 0.1802], ["C", 0.8333, 0.1667, 0.1802], ["Si", 1.0, 0.5, 0.2219], ["Si", 0.1667, 0.8333, 0.2219], ["Si", 0.0, 0.0, 0.2219], ["Si", 0.1667, 0.3333, 0.2219], ["Si", 0.3333, 0.6667, 0.2219], ["Si", 0.3333, 0.1667, 0.2219], ["Si", 0.5, 0.5, 0.2219], ["Si", 0.6667, 0.8333, 0.2219], ["Si", 0.5, 1.0, 0.2219], ["Si", 0.6667, 0.3333, 0.2219], ["Si", 0.8333, 0.6667, 0.2219], ["Si", 0.8333, 0.1667, 0.2219], ["C", 0.1667, 0.6667, 0.2358], ["C", 0.3333, 0.0, 0.2358], ["C", 0.1667, 0.1667, 0.2358], ["C", 0.3333, 0.5, 0.2358], ["C", 0.5, 0.8333, 0.2358], ["C", 0.5, 0.3333, 0.2358], ["C", 0.6667, 0.6667, 0.2358], ["C", 0.8333, 0.0, 0.2358], ["C", 0.6667, 0.1667, 0.2358], ["C", 0.8333, 0.5, 0.2358], ["C", 0.0, 0.8333, 0.2358], ["C", 0.0, 0.3333, 0.2358], ["H", 0.1667, 0.6667, 0.2594], ["H", 0.3333, 0.0, 0.2594], ["H", 0.1667, 0.1667, 0.2594], ["H", 0.3333, 0.5, 0.2594], ["H", 0.5, 0.8333, 0.2594], ["H", 0.5, 0.3333, 0.2594], ["H", 0.6667, 0.6667, 0.2594], ["H", 0.8333, 0.0, 0.2594], ["H", 0.6667, 0.1667, 0.2594], ["H", 0.8333, 0.5, 0.2594], ["H", 0.0, 0.8333, 0.2594], ["H", 0.0, 0.3333, 0.2594], ["O", 0.9108, 0.6753, 0.8996], ["O", 0.3736, 0.9585, 0.8677], ["O", 0.8608, 0.3623, 0.721], ["Sc", 0.5409, 0.5235, 0.782], ["Al", 0.898, 0.765, 0.7655], ["Sc", 0.925, 0.8765, 0.8799], ["O", 0.0398, 0.7655, 0.7892], ["O", 0.1976, 0.6108, 0.7478], ["Sc", 0.353, 0.7712, 0.7204], ["O", 0.002, 0.5123, 0.6414], ["O", 0.2969, 0.1575, 0.745], ["O", 0.9018, 0.8929, 0.7996], ["Al", 0.456, 0.2303, 0.7219], ["Al", 0.5748, 0.5994, 0.8752], ["O", 0.1384, 0.6696, 0.8768], ["O", 0.3351, 0.6529, 0.9648], ["O", 0.9821, 0.7347, 0.7331], ["Sc", 0.4388, 0.127, 0.7851], ["O", 0.9708, 0.1372, 0.915], ["O", 0.3319, 0.1689, 0.9619], ["O", 0.1074, 0.2954, 0.8574], ["O", 0.479, 0.4237, 0.8582], ["O", 0.5127, 0.5232, 0.6414], ["O", 0.6871, 0.8633, 0.9637], ["Sc", 0.662, 0.5194, 0.6701], ["O", 0.6957, 0.7184, 0.687], ["O", 0.8188, 0.8539, 0.9173], ["Al", 0.3327, 0.8115, 0.9514], ["Al", 0.1861, 0.863, 0.8772], ["Al", 0.8527, 0.8756, 0.6652], ["O", 0.6805, 0.3612, 0.6419], ["O", 0.9944, 0.0065, 0.6394], ["O", 0.3422, 0.4452, 0.7626], ["Sc", 0.5161, 0.0419, 0.9052], ["O", 0.1633, 0.3379, 0.9645], ["O", 0.8455, 0.1573, 0.9621], ["Sc", 0.1725, 0.1683, 0.6664], ["Sc", 0.8279, 0.3426, 0.6702], ["Al", 0.7575, 0.8544, 0.8273], ["O", 0.71, 0.9745, 0.8012], ["O", 0.65, 0.3341, 0.9622], ["O", 0.002, 0.0088, 0.9637], ["Sc", 0.2405, 0.2352, 0.7794], ["Sc", 0.1719, 0.934, 0.7218], ["Al", 0.2855, 0.6569, 0.8933], ["O", 0.4156, 0.6236, 0.8752], ["O", 0.2177, 0.4989, 0.9153], ["O", 0.4622, 0.3211, 0.7917], ["O", 0.821, 0.6594, 0.9626], ["O", 0.6626, 0.0692, 0.8753], ["O", 0.2279, 0.0591, 0.8009], ["O", 0.0324, 0.1654, 0.7652], ["O", 0.6715, 0.1549, 0.6887], ["Sc", 0.0397, 0.6907, 0.6657], ["Sc", 0.5283, 0.9904, 0.8402], ["O", 0.5675, 0.1866, 0.7449], ["O", 0.7743, 0.0706, 0.7415], ["Sc", 0.5962, 0.319, 0.8577], ["O", 0.7949, 0.4554, 0.8565], ["O", 0.5296, 0.8674, 0.6893], ["O", 0.1457, 0.9729, 0.9013], ["O", 0.8536, 0.7077, 0.6418], ["Sc", 0.2129, 0.7488, 0.7788], ["Sc", 0.9939, 0.3459, 0.9362], ["O", 0.817, 0.174, 0.641], ["Al", 0.9356, 0.5381, 0.8827], ["Sc", 0.2211, 0.4489, 0.7304], ["Sc", 0.6756, 0.8496, 0.7194], ["Al", 0.6721, 0.0173, 0.6647], ["O", 0.2207, 0.816, 0.6917], ["O", 0.3428, 0.1109, 0.6938], ["O", 0.8146, 0.0018, 0.6864], ["O", 0.8516, 0.8905, 0.7466], ["Sc", 0.4759, 0.6745, 0.6663], ["Sc", 0.9729, 0.094, 0.7197], ["Sc", 0.1655, 0.1141, 0.932], ["O", 0.3211, 0.1474, 0.6391], ["O", 0.1334, 0.2677, 0.7027], ["O", 0.8757, 0.0009, 0.852], ["Al", 0.3162, 0.4736, 0.9448], ["O", 0.0335, 0.9671, 0.6925], ["O", 0.4853, 0.9807, 0.9615], ["O", 0.3404, 0.6808, 0.6387], ["O", 0.5857, 0.4046, 0.7083], ["O", 0.1834, 0.8218, 0.9636], ["O", 0.9276, 0.3766, 0.8975], ["O", 0.3651, 0.818, 0.9141], ["O", 0.1756, 0.3178, 0.6401], ["Al", 0.0705, 0.909, 0.8136], ["O", 0.8542, 0.5432, 0.6847], ["O", 0.6182, 0.5535, 0.9105], ["O", 0.679, 0.8583, 0.6403], ["O", 0.5211, 0.0074, 0.639], ["O", 0.1715, 0.8461, 0.6373], ["Al", 0.8565, 0.0205, 0.7749], ["O", 0.3493, 0.5908, 0.7015], ["Sc", 0.9137, 0.185, 0.8749], ["Al", 0.8453, 0.9936, 0.9437], ["Al", 0.7908, 0.6792, 0.9263], ["O", 0.3148, 0.3242, 0.9184], ["O", 0.5907, 0.7061, 0.8049], ["Al", 0.5424, 0.8234, 0.7875], ["Sc", 0.5174, 0.3507, 0.9341], ["O", 0.5531, 0.1643, 0.8223], ["O", 0.3071, 0.9014, 0.7493], ["O", 0.5335, 0.233, 0.9002], ["O", 0.9971, 0.4876, 0.9636], ["O", 0.7358, 0.593, 0.7631], ["O", 0.472, 0.4891, 0.9636], ["Al", 0.7148, 0.1857, 0.7272], ["Sc", 0.2852, 0.3903, 0.8779], ["O", 0.7262, 0.7309, 0.8565], ["Sc", 0.3501, 0.9886, 0.662], ["Sc", 0.8136, 0.5209, 0.7285], ["O", 0.5192, 0.7919, 0.7496], ["O", 0.4062, 0.8488, 0.8034], ["O", 0.0677, 0.8607, 0.8493]]}, "structure_after_r2scan": {"lattice_angstrom": [[9.228, 5.328, 0.0], [-9.228, 5.328, 0.0], [0.0, 0.0, 45.383]], "sites_fractional": [["Si", 0.0023, 0.5026, 0.6048], ["Si", 0.1679, 0.8362, 0.6014], ["Si", 0.9997, 0.0032, 0.603], ["Si", 0.1691, 0.3325, 0.6052], ["Si", 0.3339, 0.6695, 0.6035], ["Si", 0.332, 0.1647, 0.6038], ["Si", 0.5003, 0.5034, 0.6048], ["Si", 0.6689, 0.8386, 0.6035], ["Si", 0.5067, 0.0025, 0.6028], ["Si", 0.6685, 0.3386, 0.6053], ["Si", 0.8381, 0.6758, 0.6047], ["Si", 0.8334, 0.1701, 0.6048], ["C", 0.1665, 0.6676, 0.5898], ["C", 0.3379, 0.0017, 0.5897], ["C", 0.1675, 0.167, 0.5897], ["C", 0.334, 0.5014, 0.5907], ["C", 0.5023, 0.8351, 0.5895], ["C", 0.5001, 0.3354, 0.5916], ["C", 0.6687, 0.6702, 0.591], ["C", 0.8339, 0.0044, 0.59], ["C", 0.6693, 0.1727, 0.5903], ["C", 0.8354, 0.5054, 0.5914], ["C", 0.0013, 0.8375, 0.5894], ["C", 0.0019, 0.3354, 0.5915], ["Si", 0.1662, 0.666, 0.5482], ["Si", 0.3344, 0.0004, 0.5481], ["Si", 0.1667, 0.1666, 0.5483], ["Si", 0.3333, 0.4998, 0.5488], ["Si", 0.5005, 0.8334, 0.5481], ["Si", 0.4999, 0.3336, 0.549], ["Si", 0.667, 0.6671, 0.5487], ["Si", 0.8333, 0.001, 0.5483], ["Si", 0.6673, 0.1681, 0.5485], ["Si", 0.8336, 0.501, 0.549], ["Si", 0.9997, 0.8337, 0.548], ["Si", 0.0002, 0.3335, 0.5491], ["C", 0.1667, 0.5, 0.5346], ["C", 0.3333, 0.8333, 0.5346], ["C", 0.1667, 1.0, 0.5346], ["C", 0.3333, 0.3333, 0.5346], ["C", 0.5, 0.6667, 0.5346], ["C", 0.5, 0.1667, 0.5346], ["C", 0.6667, 0.5, 0.5346], ["C", 0.8333, 0.8333, 0.5346], ["C", 0.6667, 1.0, 0.5346], ["C", 0.8333, 0.3333, 0.5346], ["C", 0.0, 0.6667, 0.5346], ["C", 0.0, 0.1667, 0.5346], ["Si", 0.1667, 0.5, 0.4929], ["Si", 0.3333, 0.8333, 0.4929], ["Si", 0.1667, 1.0, 0.4929], ["Si", 0.3333, 0.3333, 0.4929], ["Si", 0.5, 0.6667, 0.4929], ["Si", 0.5, 0.1667, 0.4929], ["Si", 0.6667, 0.5, 0.4929], ["Si", 0.8333, 0.8333, 0.4929], ["Si", 0.6667, 1.0, 0.4929], ["Si", 0.8333, 0.3333, 0.4929], ["Si", 0.0, 0.6667, 0.4929], ["Si", 0.0, 0.1667, 0.4929], ["C", 0.1667, 0.6667, 0.479], ["C", 0.3333, 0.0, 0.479], ["C", 0.1667, 0.1667, 0.479], ["C", 0.3333, 0.5, 0.479], ["C", 0.5, 0.8333, 0.479], ["C", 0.5, 0.3333, 0.479], ["C", 0.6667, 0.6667, 0.479], ["C", 0.8333, 0.0, 0.479], ["C", 0.6667, 0.1667, 0.479], ["C", 0.8333, 0.5, 0.479], ["C", 0.0, 0.8333, 0.479], ["C", 0.0, 0.3333, 0.479], ["Si", 0.1667, 0.6667, 0.4374], ["Si", 0.3333, 0.0, 0.4374], ["Si", 0.1667, 0.1667, 0.4374], ["Si", 0.3333, 0.5, 0.4374], ["Si", 0.5, 0.8333, 0.4374], ["Si", 0.5, 0.3333, 0.4374], ["Si", 0.6667, 0.6667, 0.4374], ["Si", 0.8333, 0.0, 0.4374], ["Si", 0.6667, 0.1667, 0.4374], ["Si", 0.8333, 0.5, 0.4374], ["Si", 0.0, 0.8333, 0.4374], ["Si", 0.0, 0.3333, 0.4374], ["C", 1.0, 0.5, 0.4236], ["C", 0.1667, 0.8333, 0.4236], ["C", 0.0, 0.0, 0.4236], ["C", 0.1667, 0.3333, 0.4236], ["C", 0.3333, 0.6667, 0.4236], ["C", 0.3333, 0.1667, 0.4236], ["C", 0.5, 0.5, 0.4236], ["C", 0.6667, 0.8333, 0.4236], ["C", 0.5, 1.0, 0.4236], ["C", 0.6667, 0.3333, 0.4236], ["C", 0.8333, 0.6667, 0.4236], ["C", 0.8333, 0.1667, 0.4236], ["Si", 1.0, 0.5, 0.3819], ["Si", 0.1667, 0.8333, 0.3819], ["Si", 0.0, 0.0, 0.3819], ["Si", 0.1667, 0.3333, 0.3819], ["Si", 0.3333, 0.6667, 0.3819], ["Si", 0.3333, 0.1667, 0.3819], ["Si", 0.5, 0.5, 0.3819], ["Si", 0.6667, 0.8333, 0.3819], ["Si", 0.5, 1.0, 0.3819], ["Si", 0.6667, 0.3333, 0.3819], ["Si", 0.8333, 0.6667, 0.3819], ["Si", 0.8333, 0.1667, 0.3819], ["C", 0.1667, 0.6667, 0.368], ["C", 0.3333, 0.0, 0.368], ["C", 0.1667, 0.1667, 0.368], ["C", 0.3333, 0.5, 0.368], ["C", 0.5, 0.8333, 0.368], ["C", 0.5, 0.3333, 0.368], ["C", 0.6667, 0.6667, 0.368], ["C", 0.8333, 0.0, 0.368], ["C", 0.6667, 0.1667, 0.368], ["C", 0.8333, 0.5, 0.368], ["C", 0.0, 0.8333, 0.368], ["C", 0.0, 0.3333, 0.368], ["H", 0.1667, 0.6667, 0.3444], ["H", 0.3333, 0.0, 0.3444], ["H", 0.1667, 0.1667, 0.3444], ["H", 0.3333, 0.5, 0.3444], ["H", 0.5, 0.8333, 0.3444], ["H", 0.5, 0.3333, 0.3444], ["H", 0.6667, 0.6667, 0.3444], ["H", 0.8333, 0.0, 0.3444], ["H", 0.6667, 0.1667, 0.3444], ["H", 0.8333, 0.5, 0.3444], ["H", 0.0, 0.8333, 0.3444], ["H", 0.0, 0.3333, 0.3444], ["Si", 0.9967, 0.4959, 0.9994], ["Si", 0.1656, 0.8283, 0.9997], ["Si", 0.9991, 0.9973, 0.0009], ["Si", 0.1613, 0.3285, 0.0016], ["Si", 0.3312, 0.6588, 0.0022], ["Si", 0.3324, 0.164, 0.999], ["Si", 0.4954, 0.4964, 0.0003], ["Si", 0.6674, 0.8347, 0.9992], ["Si", 0.4981, 0.9975, 0.9982], ["Si", 0.6641, 0.3323, 0.9982], ["Si", 0.8289, 0.6621, 0.9984], ["Si", 0.8324, 0.1619, 0.9993], ["C", 0.1647, 0.662, 0.0141], ["C", 0.3326, 0.9983, 0.0131], ["C", 0.1661, 0.1639, 0.0137], ["C", 0.3298, 0.4941, 0.0149], ["C", 0.4982, 0.8311, 0.0133], ["C", 0.498, 0.3309, 0.0134], ["C", 0.6633, 0.6646, 0.0128], ["C", 0.8335, 0.9984, 0.0144], ["C", 0.6653, 0.1641, 0.0117], ["C", 0.8309, 0.4975, 0.0131], ["C", 0.9983, 0.8293, 0.0127], ["C", 0.996, 0.3292, 0.0141], ["Si", 0.1659, 0.6657, 0.0555], ["Si", 0.3335, 1.0, 0.0549], ["Si", 0.1668, 0.1661, 0.0554], ["Si", 0.3327, 0.4989, 0.0561], ["Si", 0.4999, 0.8334, 0.0551], ["Si", 0.4997, 0.3328, 0.0551], ["Si", 0.6661, 0.6662, 0.0548], ["Si", 0.8334, 0.9999, 0.0555], ["Si", 0.6662, 0.1661, 0.0545], ["Si", 0.8326, 0.4994, 0.0548], ["Si", 0.9996, 0.8322, 0.0549], ["Si", 0.9988, 0.3323, 0.0555], ["C", 0.1667, 0.5, 0.0692], ["C", 0.3333, 0.8333, 0.0692], ["C", 0.1667, 1.0, 0.0692], ["C", 0.3333, 0.3333, 0.0692], ["C", 0.5, 0.6667, 0.0692], ["C", 0.5, 0.1667, 0.0692], ["C", 0.6667, 0.5, 0.0692], ["C", 0.8333, 0.8333, 0.0692], ["C", 0.6667, 1.0, 0.0692], ["C", 0.8333, 0.3333, 0.0692], ["C", 0.0, 0.6667, 0.0692], ["C", 0.0, 0.1667, 0.0692], ["Si", 0.1667, 0.5, 0.111], ["Si", 0.3333, 0.8333, 0.111], ["Si", 0.1667, 1.0, 0.111], ["Si", 0.3333, 0.3333, 0.111], ["Si", 0.5, 0.6667, 0.111], ["Si", 0.5, 0.1667, 0.111], ["Si", 0.6667, 0.5, 0.111], ["Si", 0.8333, 0.8333, 0.111], ["Si", 0.6667, 1.0, 0.111], ["Si", 0.8333, 0.3333, 0.111], ["Si", 0.0, 0.6667, 0.111], ["Si", 0.0, 0.1667, 0.111], ["C", 0.1667, 0.6667, 0.1249], ["C", 0.3333, 0.0, 0.1249], ["C", 0.1667, 0.1667, 0.1249], ["C", 0.3333, 0.5, 0.1249], ["C", 0.5, 0.8333, 0.1249], ["C", 0.5, 0.3333, 0.1249], ["C", 0.6667, 0.6667, 0.1249], ["C", 0.8333, 0.0, 0.1249], ["C", 0.6667, 0.1667, 0.1249], ["C", 0.8333, 0.5, 0.1249], ["C", 0.0, 0.8333, 0.1249], ["C", 0.0, 0.3333, 0.1249], ["Si", 0.1667, 0.6667, 0.1665], ["Si", 0.3333, 0.0, 0.1665], ["Si", 0.1667, 0.1667, 0.1665], ["Si", 0.3333, 0.5, 0.1665], ["Si", 0.5, 0.8333, 0.1665], ["Si", 0.5, 0.3333, 0.1665], ["Si", 0.6667, 0.6667, 0.1665], ["Si", 0.8333, 0.0, 0.1665], ["Si", 0.6667, 0.1667, 0.1665], ["Si", 0.8333, 0.5, 0.1665], ["Si", 0.0, 0.8333, 0.1665], ["Si", 0.0, 0.3333, 0.1665], ["C", 1.0, 0.5, 0.1802], ["C", 0.1667, 0.8333, 0.1802], ["C", 0.0, 0.0, 0.1802], ["C", 0.1667, 0.3333, 0.1802], ["C", 0.3333, 0.6667, 0.1802], ["C", 0.3333, 0.1667, 0.1802], ["C", 0.5, 0.5, 0.1802], ["C", 0.6667, 0.8333, 0.1802], ["C", 0.5, 1.0, 0.1802], ["C", 0.6667, 0.3333, 0.1802], ["C", 0.8333, 0.6667, 0.1802], ["C", 0.8333, 0.1667, 0.1802], ["Si", 1.0, 0.5, 0.2219], ["Si", 0.1667, 0.8333, 0.2219], ["Si", 0.0, 0.0, 0.2219], ["Si", 0.1667, 0.3333, 0.2219], ["Si", 0.3333, 0.6667, 0.2219], ["Si", 0.3333, 0.1667, 0.2219], ["Si", 0.5, 0.5, 0.2219], ["Si", 0.6667, 0.8333, 0.2219], ["Si", 0.5, 1.0, 0.2219], ["Si", 0.6667, 0.3333, 0.2219], ["Si", 0.8333, 0.6667, 0.2219], ["Si", 0.8333, 0.1667, 0.2219], ["C", 0.1667, 0.6667, 0.2358], ["C", 0.3333, 0.0, 0.2358], ["C", 0.1667, 0.1667, 0.2358], ["C", 0.3333, 0.5, 0.2358], ["C", 0.5, 0.8333, 0.2358], ["C", 0.5, 0.3333, 0.2358], ["C", 0.6667, 0.6667, 0.2358], ["C", 0.8333, 0.0, 0.2358], ["C", 0.6667, 0.1667, 0.2358], ["C", 0.8333, 0.5, 0.2358], ["C", 0.0, 0.8333, 0.2358], ["C", 0.0, 0.3333, 0.2358], ["H", 0.1667, 0.6667, 0.2594], ["H", 0.3333, 0.0, 0.2594], ["H", 0.1667, 0.1667, 0.2594], ["H", 0.3333, 0.5, 0.2594], ["H", 0.5, 0.8333, 0.2594], ["H", 0.5, 0.3333, 0.2594], ["H", 0.6667, 0.6667, 0.2594], ["H", 0.8333, 0.0, 0.2594], ["H", 0.6667, 0.1667, 0.2594], ["H", 0.8333, 0.5, 0.2594], ["H", 0.0, 0.8333, 0.2594], ["H", 0.0, 0.3333, 0.2594], ["O", 0.9061, 0.6669, 0.9001], ["O", 0.3669, 0.9483, 0.8687], ["O", 0.8598, 0.3526, 0.7215], ["Sc", 0.5372, 0.5091, 0.7829], ["Al", 0.8945, 0.7503, 0.7664], ["Sc", 0.9212, 0.8705, 0.8805], ["O", 0.0366, 0.7484, 0.79], ["O", 0.1961, 0.5959, 0.7477], ["Sc", 0.3497, 0.7579, 0.7205], ["O", 0.9985, 0.5061, 0.6416], ["O", 0.2957, 0.1426, 0.7452], ["O", 0.899, 0.8772, 0.7999], ["Al", 0.4557, 0.2162, 0.7223], ["Al", 0.571, 0.5902, 0.8757], ["O", 0.1323, 0.66, 0.8779], ["O", 0.3319, 0.6484, 0.965], ["O", 0.981, 0.7231, 0.7341], ["Sc", 0.4381, 0.1135, 0.7861], ["O", 0.9666, 0.1305, 0.9153], ["O", 0.3293, 0.1661, 0.9624], ["O", 0.1011, 0.2901, 0.8584], ["O", 0.4735, 0.4142, 0.8591], ["O", 0.5102, 0.5162, 0.6414], ["O", 0.6853, 0.8606, 0.964], ["Sc", 0.657, 0.5074, 0.6702], ["O", 0.6928, 0.7071, 0.6869], ["O", 0.8174, 0.8481, 0.918], ["Al", 0.3283, 0.8062, 0.9518], ["Al", 0.1794, 0.8532, 0.8785], ["Al", 0.8488, 0.8649, 0.665], ["O", 0.6775, 0.3533, 0.642], ["O", 0.9898, 0.9997, 0.6394], ["O", 0.3391, 0.4293, 0.763], ["Sc", 0.5109, 0.0337, 0.9065], ["O", 0.161, 0.3338, 0.9648], ["O", 0.8443, 0.1539, 0.9626], ["Sc", 0.1645, 0.1598, 0.6656], ["Sc", 0.8249, 0.3337, 0.6699], ["Al", 0.7557, 0.843, 0.8276], ["O", 0.7081, 0.9601, 0.8009], ["O", 0.6484, 0.332, 0.9626], ["O", 0.0, 0.0062, 0.9643], ["Sc", 0.2382, 0.219, 0.7793], ["Sc", 0.1714, 0.9216, 0.722], ["Al", 0.2812, 0.6496, 0.8937], ["O", 0.4128, 0.6179, 0.8757], ["O", 0.2142, 0.4925, 0.9156], ["O", 0.4577, 0.3061, 0.7927], ["O", 0.8196, 0.6568, 0.9631], ["O", 0.6553, 0.0586, 0.8764], ["O", 0.2252, 0.0422, 0.8009], ["O", 0.0296, 0.1468, 0.7653], ["O", 0.6722, 0.1457, 0.689], ["Sc", 0.0333, 0.6835, 0.6656], ["Sc", 0.52, 0.9743, 0.8418], ["O", 0.5677, 0.1748, 0.7456], ["O", 0.7731, 0.0583, 0.7415], ["Sc", 0.5881, 0.3062, 0.8586], ["O", 0.7871, 0.4442, 0.8573], ["O", 0.5273, 0.8578, 0.6895], ["O", 0.1411, 0.9657, 0.9021], ["O", 0.8507, 0.7005, 0.642], ["Sc", 0.2092, 0.7327, 0.7788], ["Sc", 0.9911, 0.3402, 0.9372], ["O", 0.8157, 0.1668, 0.6412], ["Al", 0.9287, 0.5282, 0.8832], ["Sc", 0.222, 0.4363, 0.7303], ["Sc", 0.6719, 0.8363, 0.7195], ["Al", 0.6703, 0.0082, 0.6647], ["O", 0.2152, 0.8008, 0.6917], ["O", 0.3444, 0.0928, 0.6949], ["O", 0.8118, 0.99, 0.6866], ["O", 0.8456, 0.8737, 0.7469], ["Sc", 0.4734, 0.6661, 0.666], ["Sc", 0.9702, 0.0786, 0.7199], ["Sc", 0.1624, 0.1098, 0.933], ["O", 0.3185, 0.1413, 0.6399], ["O", 0.1318, 0.2529, 0.7031], ["O", 0.8688, 0.9911, 0.8523], ["Al", 0.3132, 0.4699, 0.9454], ["O", 0.0297, 0.9522, 0.6923], ["O", 0.4816, 0.9764, 0.9615], ["O", 0.3384, 0.6774, 0.6391], ["O", 0.5825, 0.3917, 0.7086], ["O", 0.1817, 0.8199, 0.9641], ["O", 0.9203, 0.3672, 0.8981], ["O", 0.359, 0.81, 0.9145], ["O", 0.1726, 0.3143, 0.6405], ["Al", 0.0678, 0.893, 0.814], ["O", 0.8502, 0.5334, 0.685], ["O", 0.6147, 0.5473, 0.9111], ["O", 0.6762, 0.8517, 0.6405], ["O", 0.5197, 0.0012, 0.6393], ["O", 0.1672, 0.839, 0.6375], ["Al", 0.8525, 0.0049, 0.7747], ["O", 0.3525, 0.5794, 0.7018], ["Sc", 0.9073, 0.1782, 0.8758], ["Al", 0.8431, 0.9887, 0.9443], ["Al", 0.7875, 0.6725, 0.9269], ["O", 0.3105, 0.3187, 0.9188], ["O", 0.5849, 0.6917, 0.8056], ["Al", 0.5388, 0.8101, 0.7878], ["Sc", 0.5128, 0.3444, 0.9351], ["O", 0.5471, 0.1488, 0.8235], ["O", 0.3036, 0.8852, 0.7493], ["O", 0.5264, 0.2228, 0.901], ["O", 0.9956, 0.4834, 0.9639], ["O", 0.7328, 0.578, 0.764], ["O", 0.4686, 0.4846, 0.964], ["Al", 0.715, 0.1752, 0.7274], ["Sc", 0.2803, 0.3837, 0.8786], ["O", 0.7224, 0.7212, 0.8569], ["Sc", 0.3462, 0.9764, 0.662], ["Sc", 0.8117, 0.5097, 0.7289], ["O", 0.5162, 0.7794, 0.7499], ["O", 0.4019, 0.8347, 0.8038], ["O", 0.0637, 0.8515, 0.8502]]}, "definitions": "The barrier for holes is the channel's valence edge less the insulator's, and that for electrons is the insulator's conduction edge less the channel's. By our own rule, the glass's valence edge passes over one filled level for every 20 anions, which in oxides usually puts it 0.2 to 0.7 eV under the highest, and with nitrogen can put it further. Its conduction edge passes over up to as many empty levels that are spread over fewer than ten atoms.", "run_times": ["r²SCAN and HSE06 on the channel's crystal (8 atoms): 8 s on 16 vCPUs (Intel Xeon).", "melt, quench and vibrations of the glass with PET-MAD, 6 runs (115 atoms): 2,468 to 2,528 s each on 4 vCPUs (AMD EPYC).", "r²SCAN relaxation of the glass in the DFT code, 6 runs (115 atoms): 87 to 407 s each on 16 vCPUs (AMD EPYC, Intel Xeon).", "levels of the glass in the DFT code, once with HSE06 and twice with dielectric-dependent PBE0, 6 runs (115 atoms): 326 to 812 s each on 16 vCPUs (AMD EPYC, Intel Xeon).", "melt and quench of the insulator on the channel with PET-MAD, 10 runs (285 atoms): 1,227 to 1,672 s each on 16 vCPUs (AMD EPYC).", "r²SCAN relaxation of the stack in the DFT code, 10 runs (381 atoms): 193 to 464 s each on 16 vCPUs (AMD EPYC, Intel Xeon)."]}